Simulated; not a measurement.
{"formula": "La2MnNi2", "space_group": "Immm", "property": "altermagnetism and spin splitting", "method": {"name": "r²SCAN", "program": "dft", "known_error": "Its classing of a given order agreed with a second analysis for all 137 antiferromagnets in our tests, so it is as sure as the calculated order and structure."}, "notes": ["The remaining notes are on the crystal's structure and ground state.", "r²SCAN can give a metal moments that are too large, or that the real one lacks, and can choose the wrong order."], "caution": "The crystal's structure or ground state is in some doubt; see the notes after the results.", "structure": {"cell": {"a": 4.368, "b": 5.556, "c": 8.59}, "sites": [["La", "4i", 0, 0, 0.304], ["Mn", "2b", 0, 0.5, 0.5], ["Ni", "4g", 0, 0.2368, 0]], "relaxed_in": "r²SCAN", "starting_structure": "a calculated one from the Alexandria database"}, "values": {"is_altermagnet": false, "largest_spin_moment_within_a_sphere_μB": 3.8}, "ground_state": {"method": "r²SCAN", "program": "dft", "energy_above_hull_meV_per_atom": 54, "magnetic_order": "antiferromagnetic"}, "notes_on_the_results": {"notes": ["In the calculated order, spins are opposed in all of the Mn–Mn pairs at 4.37 Å and in 2/5 at 5.56 Å. The real crystal's pattern can be another.", "It isn't an altermagnet, since a translation takes one spin's atoms to the other's, which makes the two spins' bands the same at every k-point. None of the orders that were searched is one.", "The remaining notes are on the crystal's structure and ground state.", "In its magnetic order, a distortion strains the crystal by up to 0.5%, which is averaged out in the structure that is given."]}}